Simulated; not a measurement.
{"formula": "TlSr2YCu2O7", "space_group": "P4/mmm", "property": "orbital make-up of the electronic states", "method": {"name": "r²SCAN+U (U = 3 eV on Cu), with Löwdin's projections of the states", "program": "our DFT code", "known_error": "In our tests on eleven compounds of Cr to Ni, VASP's U, which acts on other orbitals than our DFT code's, gave the d states 1 to 9 points more of the valence edge, in one made the lowest empty state another band's, and moved the d states' centre up by up to 0.4 eV and the anion's p down by up to 0.6 in the five where those were compared, while another choice of orbitals often changes a share by 10 to 60% of itself."}, "notes": ["Our DFT code projects the states on free atoms' orbitals, made orthogonal by Löwdin's method, and our own script averages over energy, so counts and shares are approximate.", "A shell's centre is the mean energy of the middle 80% of its filled states, over all its element's atoms, and its marks are the means around their 10% and 90% points. Its count includes its share of the bonds, so a formally empty shell has one too.", "What a shell has below the lowest energy that is counted, as in the 2s bands of N, O and F, is left out, so its count can be short.", "Energies are from the valence-band top, and states are counted down to −12 eV, or −17 for Tl 6s. A shell may have gaps between its marks, so its centre is a mean and needn't be a level. Weight in a distant band can pull a mark far out, and the centre too.", "The U lowers the filled states of the shell that it acts on and raises the empty ones, so these figures depend on its size.", "The shares of the highest filled and the lowest empty state are means over any states that are degenerate with them. Those within 0.3 eV can differ, since a flatter band nearby can outweigh that state.", "The rest of the states lies in shells that aren't named, such as most elements' outer s, or in no orbital, as between the atoms. Most metals' empty p shells aren't projected on, so their neighbours' counts and shares take in part of that weight.", "The empty d shell of Sr is projected on for the shares, and not for the counts.", "The d shells of Sr and Y are wide enough to take in part of the neighbours' states, so their weight in the filled states can be too high.", "These states are calculated without spin–orbit coupling, which would split Tl 6p.", "The remaining notes are on the crystal's structure and ground state.", "In our tests on ten oxides and oxychlorides of divalent Cu, the gap in r²SCAN with a U missed measured ones by 0.4 eV on average, and was from 1.0 too narrow to 0.4 too wide.", "r²SCAN+U can choose the wrong magnetic order, or give one to a crystal that really has none.", "Where Cu is beyond divalent, the gap and the moments can be false: r²SCAN with a U gave both to LaCuO₃, whose films are paramagnetic metals (Wang et al., arXiv:2504.07369, 2025)."], "caution": "The crystal's structure or ground state is in some doubt; see the notes after the results.", "values": {"filled_shells": {"Tl 6s": {"electrons_per_atom": 1.0, "centre_eV": -5.49, "lower_mark_eV": -6.0, "upper_mark_eV": -3.2}, "Tl 6p": {"electrons_per_atom": 0.8, "centre_eV": -2.68, "lower_mark_eV": -4.6, "upper_mark_eV": -1.2}, "Y 4d": {"electrons_per_atom": 1.2, "centre_eV": -3.53, "lower_mark_eV": -5.8, "upper_mark_eV": -1.6}, "Cu 3d": {"electrons_per_atom": 9.2, "centre_eV": -3.86, "lower_mark_eV": -5.8, "upper_mark_eV": -1.5}, "O 2p": {"electrons_per_atom": 5.1, "centre_eV": -2.55, "lower_mark_eV": -5.5, "upper_mark_eV": -0.9}}, "shares_within_0.3_eV_of_the_valence_band_top_percent": {"O 2p": 69, "Cu 3d": 26, "Y 4d": 1, "the rest": 4}, "shares_within_0.3_eV_of_the_conduction_band_bottom_percent": {"Cu 3d": 65, "O 2p": 20, "Y 4d": 1, "Tl 6s": 1, "the rest": 14}, "shares_of_the_highest_filled_state_percent": {"O 2p": 71, "Cu 3d": 25, "Y 4d": 1, "the rest": 3}, "shares_of_the_lowest_empty_state_percent": {"Cu 3d": 67, "O 2p": 16, "Y 4d": 1, "the rest": 16}}, "structure": {"cell": {"a": 3.798, "c": 11.995}, "sites": [["Tl", "1a", 0, 0, 0], ["Sr", "2h", 0.5, 0.5, 0.2079], ["Y", "1d", 0.5, 0.5, 0.5], ["Cu", "2g", 0, 0, 0.3628], ["O", "1c", 0.5, 0.5, 0], ["O", "2g", 0, 0, 0.1725], ["O", "4i", 0, 0.5, 0.3796]], "relaxed_in": "r²SCAN+U (U = 3 eV on Cu)", "starting_structure": "a calculated one from the Materials Project"}, "ground_state": {"method": "r²SCAN+U", "program": "our DFT code", "energy_above_hull_meV_per_atom": 0, "magnetic_order": "antiferromagnetic"}, "notes_on_the_results": {"notes": ["The remaining notes are on the crystal's structure and ground state.", "The electrons with a U may settle in several states, and this is the lowest that a search found in this cell."]}, "run_times": {"this_property": ["Our DFT code, r²SCAN+U single point with density of states, 2 runs (26 atoms, 75 k-points, 605-point k-mesh for the density of states, spin-polarised): 34 to 38 s each on 16 vCPUs (AMD EPYC).", "Of these, the runs added for the analysis of the shells (methods run: r²SCAN+U) used 9.1 vCPU-minutes.", "Of these, the runs added for the analysis of the band edges (methods run: r²SCAN+U) used 10 vCPU-minutes.", "A calculation may also rest on runs that weren't added for it."]}}